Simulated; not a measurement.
{"formula": "Ni3Cu", "space_group": "P-6m2", "property": "Bader charges", "method": {"name": "r²SCAN, with Bader's analysis of the density", "program": "our DFT code", "known_error": "In our tests on over 100 crystals, our DFT code's and VASP's mean charges of an element differed by 0.01 e in the median, and by about 0.3 e at most, in perchlorates, where our DFT code's match a calculation with all the electrons."}, "notes": ["A Bader charge is not an oxidation state: in a salt it's usually smaller, and in an alloy it also counts how the atoms share the space.", "Our own script averages the atoms' charges, and gives any maximum of the density on a bond between two like atoms of a non-metal or metalloid to those atoms.", "Electrons between the atoms, as in an electride, count as an atom's unless the density has a maximum there.", "The remaining notes are on the crystal's structure and ground state.", "r²SCAN can give a metal moments that are too large, or that the real one lacks, and can choose the wrong order."], "caution": "The crystal's structure or ground state is in some doubt; see the notes after the results.", "values": {"mean_charges_e": {"Ni": -0.01, "Cu": 0.03}, "mean_basin_volumes_Å3": {"Ni": 10.8, "Cu": 10.8}}, "structure": {"cell": {"a": 2.468, "c": 8.165}, "sites": [["Ni", "1a", 0, 0, 0], ["Ni", "2h", "1/3", "2/3", 0.2452], ["Cu", "1b", 0, 0, 0.5]], "relaxed_in": "r²SCAN", "starting_structure": "a calculated one from the Alexandria database"}, "ground_state": {"method": "r²SCAN", "program": "our DFT code", "energy_above_hull_meV_per_atom": 48, "magnetic_order": "antiferromagnetic", "kind_of_order_is_decided_in_this_method": false}, "notes_on_the_results": {"notes": ["The remaining notes are on the crystal's structure and ground state.", "Another structure of this formula, one from Alexandria in space group R-3m, lies 22 meV per atom below the crystal.", "The magnetic order is undecided, since the lowest states are too close to rank with confidence."]}, "run_times": {"this_property": ["Our DFT code, r²SCAN single point with Bader charges (8 atoms, 2,916 k-points, spin-polarised): 54 s on 16 vCPUs (AMD EPYC)."]}}